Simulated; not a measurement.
{"formula": "NaInSeS", "space_group": "I2_12_12_1", "property": "refractive index and optical absorption", "method": {"name": "r²SCAN+rVV10 by independent particles, moved to HSE06's gap, without excitons, local fields, phonons or spin–orbit coupling", "program": "dft", "known_error": "In our tests on 54 crystals with direct gaps over 1.2 eV, it missed the refractive index measured below the gap by 3% on average, while Abbe numbers were about a quarter too high, and absorption near the edge was often only half the measured."}, "notes": ["The onsets share the error of HSE06's gap. In our tests on 150 semiconductors to which it gave 1 to 4 eV, HSE06 missed the measured gap by 0.3 eV on average, and was up to about 1 eV too narrow in ionic ones.", "The remaining notes are on the crystal's structure and ground state.", "The gap in r²SCAN+rVV10 is typically 20 to 30% too narrow, by our tests."], "values": {"refractive_index_at_long_wavelengths": 2.18, "electronic_permittivity": 4.76, "refractive_index_at_589_nm": 2.31, "refractive_index_at_589_nm_by_polarisation": {"along a": 2.34, "along b": 2.33, "along c": 2.27}, "birefringence_at_long_wavelengths": 0.078, "birefringence_at_589_nm": 0.066, "abbe_number": null, "onset_of_direct_absorption_at_1_per_μm_eV": 2.76, "onset_above_band_gap_eV": 0.09, "onset_of_direct_absorption_at_10_per_μm_eV": 3.69, "direct_absorption_at_589_nm_per_μm": 0, "efficiency_of_an_ideal_solar_cell_0.5_μm_thick_by_direct_absorption_percent": 7.4}, "structure": {"cell": {"a": 6.614, "b": 6.742, "c": 9.832}, "sites": [["Na", "4c", 0, 0.25, 0.1028], ["In", "4c", 0, 0.25, 0.6214], ["Se", "4a", 0.7244, 0, 0.25], ["S", "4b", 0.25, 0.957, 0]], "relaxed_in": "r²SCAN+rVV10", "starting_structure": "a calculated one from the Open Quantum Materials Database"}, "ground_state": {"method": "r²SCAN+rVV10", "program": "dft", "energy_above_hull_meV_per_atom": 57, "magnetic_order": "none"}, "notes_on_the_results": {"notes": ["Every transition is moved up by 0.51 eV, which makes the least direct gap 2.67 eV, as in HSE06. That is also its band gap.", "The transition across r²SCAN+rVV10's least direct gap, at Γ, is allowed: its Kane energy 2|p|²/m is 2.56 eV, as a mean over polarisations (0.00 along a, 0.00 along b and 7.7 along c).", "Some polarisation reaches 1 per μm at 2.68 eV, and at 3.13 eV all of them do, a spread of 0.44 eV. By axis, it is first reached at 3.09 eV along a, 3.13 eV along b and 2.68 eV along c.", "Up to 10 eV, the mean ε₂, smoothed by 0.1 eV, has peaks of 5.4 at 4.4 eV, 7.5 at 6.1 eV and 7.3 at 7.1 eV.", "The mean index rises by 0.1257 from 656 to 486 nm, for an Abbe number of 10.5, which doesn't count, since the crystal absorbs at or near those wavelengths.", "Sunlight (AM1.5G) offers 4.3 mA/cm² above the band gap of 2.67 eV, of which a film 500 nm thick on a mirror, with no reflection at its front, absorbs 3.4. With only the radiative loss of a perfect absorber with that gap, a film's efficiency would be 7.4%."]}, "run_times": {"this_property": ["HSE06 single point with band energies (8 atoms, 48 k-points, bands at 2 k-points): 17 s on 16 vCPUs (AMD EPYC).", "r²SCAN+rVV10 single point with independent-particle optics (8 atoms, 72 k-points, 36-point k-mesh for the optics, 84 bands, k·p interpolation between the k-points): 30 s on 4 vCPUs (AMD EPYC).", "r²SCAN+rVV10 single point with independent-particle optics (8 atoms, 72 k-points, 1 k-point for the optics, 16 empty bands): 23 s on 4 vCPUs (AMD EPYC).", "Together these used 8.1 vCPU-minutes."]}}